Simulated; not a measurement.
{"formula": "TiVW", "space_group": "P-1", "property": "Bader charges", "method": {"name": "r²SCAN, with Bader's analysis of the density", "program": "our DFT code", "known_error": "In our tests on over 100 crystals, our DFT code's and VASP's mean charges of an element differed by 0.01 e in the median, and by about 0.3 e at most, in perchlorates, where our DFT code's match a calculation with all the electrons."}, "notes": ["A Bader charge is not an oxidation state: in a salt it's usually smaller, and in an alloy it also counts how the atoms share the space.", "Our own script averages the atoms' charges, and gives any maximum of the density on a bond between two like atoms of a non-metal or metalloid to those atoms.", "Electrons between the atoms, as in an electride, count as an atom's unless the density has a maximum there.", "The values leave out spin–orbit coupling.", "The remaining notes are on the crystal's structure and ground state.", "The crystal's structure is within 0.1 Å of space group C2/m."], "caution": "The crystal's structure or ground state is in some doubt; see the notes after the results.", "structure": {"cell": {"a": 2.722, "b": 2.751, "c": 13.143, "alpha": 89.22, "beta": 89.17, "gamma": 69.27}, "sites": [["Ti", "2i", 0.2224, 0.2295, 0.4056], ["V", "2i", 0.2443, 0.2453, 0.0748], ["W", "2i", 0.2657, 0.2614, 0.7658]], "relaxed_in": "r²SCAN", "starting_structure": "a calculated one from the Alexandria database"}, "values": {"mean_charges_e": {"Ti": 0.5, "V": 0.32, "W": -0.82}, "mean_basin_volumes_Å3": {"Ti": 14.1, "V": 12.4, "W": 19.5}}, "ground_state": {"method": "r²SCAN", "program": "our DFT code", "energy_above_hull_meV_per_atom": 72, "magnetic_order": "antiferromagnetic"}, "notes_on_the_results": {"notes": ["The remaining notes are on the crystal's structure and ground state.", "The crystal's relaxation began in space group Cmme with 6 atoms in the primitive cell, and didn't keep that symmetry.", "Only some starts reach its moments, and DFT often gives such a metal moments that the real one lacks, so this one's may not be real."]}, "run_times": {"this_property": ["Our DFT code, r²SCAN single point with Bader charges (12 atoms, 512 k-points, spin-polarised): 1.9 min on 16 vCPUs (Intel Xeon)."]}}